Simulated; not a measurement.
{"formula": "Mn3Fe2RhAs3", "space_group": "Amm2", "property": "magnetocrystalline anisotropy and orbital moments", "method": {"name": "r²SCAN with spin–orbit coupling, in the projected form, by second variation, summed by tetrahedra, without the spins' canting", "program": "dft", "known_error": "On 20 ferromagnetic metals in our tests, given their measured structures and orders, it had the measured easy direction for 16 and the anisotropy constant within a factor of two for 10, but another order can reverse its sign. r²SCAN has no unique form for spins that can tilt. On 60 random magnets with small cells, in the DFT code but with smearing, older PAW data and coarser k-meshes, the spin–orbit part in its multicollinear form, which we trust less, differed from the projected form's by a median of 21%, and had the other sign for 6."}, "notes": ["The anisotropy field is 2K/M, the magnetic hardness is √(K/μ₀M²), and the bound on the energy product is for a coercivity as large as that field.", "The anisotropy is for 0 K, and includes the dipolar energy. We haven't tested the orbital moments against measurements.", "An element's sites are numbered as they come in the structure.", "The remaining notes are on the crystal's structure and ground state.", "r²SCAN puts the magnetic metals Cr, Fe and Co too low in energy beside many of their compounds, so one that has been made can seem unstable, most of all where that element is among its competing phases.", "r²SCAN can give a metal moments that are too large, or that the real one lacks, and can choose the wrong order.", "r²SCAN's large moments on Mn made several metals' volumes over 5% too large in our tests."], "structure": {"cell": {"a": 3.463, "b": 11.145, "c": 6.496}, "sites": [["Mn", "2a", 0, 0, 0], ["Mn", "4d", 0, 0.2077, 0.4085], ["Fe", "4e", 0.5, 0.1282, 0.7375], ["Rh", "2b", 0.5, 0, 0.3513], ["As", "2a", 0, 0, 0.614], ["As", "4e", 0.5, 0.1676, 0.1063]], "relaxed_in": "r²SCAN", "starting_structure": "a calculated one, made by putting other elements into a structure from the Materials Project or the Crystallography Open Database and relaxing it with the learned potential PET-OMat"}, "values": {"anisotropy_constant_MJ_per_m3": 0.15, "anisotropy_energy_meV_per_magnetic_atom": 0.023, "easy_axis": "c", "hard_axis": "b", "direction_is_clear_of_the_k_point_error": true, "anisotropy_field_T": 0.28, "magnetic_hardness_parameter": 0.32, "bound_on_the_energy_product_kJ_per_m3": 237, "spin_magnetisation_T": 1.34, "orbital_moments_μB": {"spins along c": {"Mn1": 0.021, "Mn2": 0.02, "Fe": 0.045, "Rh": -0.011, "As2": 0.003}, "spins along a": {"Mn1": 0.019, "Mn2": 0.018, "Fe": 0.035, "Rh": -0.012, "As2": 0.001}}}, "ground_state": {"method": "r²SCAN", "program": "dft", "energy_above_hull_meV_per_atom": 57, "magnetic_order": "ferromagnetic"}, "notes_on_the_results": {"notes": ["Spin–orbit coupling is added to the collinear state by second variation. In r²SCAN the spin moments within atomic spheres are Mn1 3.61, Mn2 3.67, Fe 1.92, As1 −0.07, As2 −0.11 μB. The magnetic atoms are taken to be those of Mn1, Mn2 and Fe.", "The easiest direction is c. Spins along a cost 0.0234 meV per magnetic atom more, and along b, the hardest, 0.0326. The barrier between the first two is K = 0.149 MJ/m³, to within about 0.059 from the k-points and how they are summed.", "In meV per magnetic atom, the energy along a less that along c is made of +0.0336 from spin–orbit coupling in second variation with smearing, −0.0058 from removing the smearing and −0.0045 from the dipolar fields between the atoms (without a sample's shape). Half the change in each element's spin–orbit energy is Mn −0.0309, Fe +0.0296, Rh +0.0049, As +0.0292. That splits what two elements cause together equally between them, and would add up to the first part if second order were exact.", "Orbital moments are means over a site's atoms, projected on orthogonalised (Löwdin) atomic orbitals, in second variation, and positive where parallel to the atom's spin.", "The dipolar part is summed over the spin density of the run without spin–orbit coupling. It leaves out each atom's field on itself, taking an atom to be all the points that lie nearest to it.", "In its projected form, r²SCAN sees the spin density only along the direction that is being tested, so a tilt of the spins away from that direction has no exchange field. Symmetry lets the spins cant when they lie along some of these directions. The projected form leaves out the energy of that canting, which can exceed the whole anisotropy, and reverse its sign.", "The finest k-mesh has 8,748 points. The directions' energies are summed on it by tetrahedra, which have no smearing but converge more slowly with the k-mesh. The density, the spin and orbital moments and the elements' shares have a Gaussian smearing of 0.1 eV. The PAW data and the cutoff, of 561 eV, are the defaults of the DFT code."]}, "run_times": {"this_property": ["r²SCAN single point (9 atoms, 324 k-points, spin-polarised): 58 s on 4 vCPUs (Intel Xeon).", "NumPy and SciPy, dipolar sum over the spin density: 5 s on 4 vCPUs (Intel Xeon).", "r²SCAN single point with force-theorem magnetic anisotropy, continued from the converged state, 2 runs (9 atoms, 324 k-points, spin-polarised): 7.5 min (2,592-point k-mesh for the non-self-consistent bands) and 18 min (8,748-point k-mesh for the non-self-consistent bands) on 4 vCPUs (Intel Xeon).", "Together these used 1.8 vCPU-hours."]}}